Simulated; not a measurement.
{"formula": "Mg2SnSiAs4", "space_group": "I-4", "property": "relaxed structure and formation energy", "method": {"name": "r²SCAN+rVV10", "program": "dft", "known_error": "On compounds with a large volume per atom in our tests, it missed measured formation enthalpies by 0.06 eV per atom and volumes by 1.7% on average. Its competing phases and elements may have used any of our builds. Put on one zero, their energies agreed within 0.13 meV per atom in nine of ten, but about one magnetic run in fifty ended in another state."}, "notes": ["A learned potential took the relaxation's first steps, and DFT finished it. No distortion of lower symmetry was looked for, except any that an order of spins or orbitals brings, so the crystal may be unstable against one.", "The values with spin–orbit coupling rest on a further run, with no atom moved. All the others leave it out.", "The hull is built from a list of measured and predicted phases of these elements, in the same method. Most of those were relaxed by a learned potential and then loosely by DFT, which in a few left the potential's cell as it was.", "A label such as Mg1 counts that element's sites, in the structure's order.", "Our list of phases has no other structure of this formula, so none was compared.", "The gap in r²SCAN+rVV10 is typically 20 to 30% too narrow, by our tests."], "structure": {"cell": {"a": 5.979, "c": 11.294}, "sites": [["Mg", "2a", 0, 0, 0], ["Mg", "2c", 0, 0.5, 0.25], ["Sn", "2b", 0, 0, 0.5], ["Si", "2d", 0, 0.5, 0.75], ["As", "8g", 0.2297, 0.268, 0.8665]], "relaxed_in": "r²SCAN+rVV10", "before_relaxation": {"source": "a calculated one from the Open Quantum Materials Database", "space_group": "I-4", "cell": {"a": 6.049, "c": 11.466}, "sites": [["Mg", "2a", 0, 0, 0], ["Mg", "2c", 0, 0.5, 0.25], ["Sn", "2b", 0, 0, 0.5], ["Si", "2d", 0, 0.5, 0.75], ["As", "8g", 0.2293, 0.2663, 0.8664]]}}, "values": {"formation_energy_eV_per_atom": -0.403, "energy_above_hull_meV_per_atom": 3, "cohesive_energy_eV_per_atom": 3.42, "band_gap_eV": 1.59, "gap_is_direct": true, "least_direct_gap_eV": 1.59, "density_g_per_cm3": 4.07, "volume_Å3_per_atom": 25.23, "magnetic_order": "none", "formation_energy_with_spin_orbit_eV_per_atom": -0.402, "band_gap_with_spin_orbit_eV": 1.53, "least_direct_gap_with_spin_orbit_eV": 1.53, "dimensions_of_bonding": 3, "is_polar": false, "nearest_neighbours_Å": {"Si–As": 2.35, "Mg–As": 2.59, "Sn–As": 2.61}, "neighbours": {"Mg1": "4 As at 2.59 Å [MgAs₄ tetrahedron]", "Mg2": "4 As at 2.63 Å [MgAs₄ tetrahedron, angles 105 to 120°]", "Sn": "4 As at 2.61 Å [SnAs₄ tetrahedron]", "Si": "4 As at 2.35 Å [SiAs₄ tetrahedron]", "As": "1 Si at 2.35 Å, 2 Mg at 2.59 and 2.63 Å and 1 Sn at 2.61 Å"}, "lowest_mixture_of_other_formulas": [{"formula": "MgSiAs2", "space_group": "I-42d", "share_of_atoms": 0.5, "formation_energy_eV_per_atom": -0.41, "structure_is_from": "the Materials Project"}, {"formula": "MgSnAs2", "space_group": "I-42d", "share_of_atoms": 0.5, "formation_energy_eV_per_atom": -0.402, "structure_is_from": "the Materials Project"}], "energy_above_that_mixture_meV_per_atom": 3}, "notes_on_the_results": {"notes": ["Through its 4 As, each Mg shares corners with 4 Mg (Mg–As–Mg 104°), 4 Sn and 4 Si. Through its 4 As, Sn shares corners with 8 Mg and 4 Si. Through its 4 As, Si shares corners with 8 Mg and 4 Sn.", "The formation energy is relative to hcp Mg, grey Sn, diamond Si and grey As.", "No moments survive from a start with parallel spins.", "The band gap is direct, at Γ."]}, "run_times": {"relaxation_and_ground_state": ["The learned potential PET-MAD, first guess at the structure, which DFT may not use (8 atoms): 10 s on 4 vCPUs (AMD EPYC).", "r²SCAN+rVV10 single point, 3 runs (8 atoms): from 7 s (32 k-points) to 16 s (200 k-points) on 4 vCPUs (AMD EPYC), summing to 32 s.", "r²SCAN+rVV10 relaxation (8 atoms, 4×4×4 k-mesh, 5 steps): 11 s on 4 vCPUs (AMD EPYC).", "r²SCAN+rVV10 single point with band energies, 2 runs (8 atoms, 4×4×4 k-mesh): 11 s (bands at 18 k-points) and 15 s (bands at 62 k-points) on 4 vCPUs (AMD EPYC).", "r²SCAN+rVV10+SOC single point with band energies (8 atoms, 32 k-points, bands at 8 k-points): 11 s on 16 vCPUs (AMD EPYC).", "Together these used 8.2 vCPU-minutes."]}}